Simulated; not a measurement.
{"formula": "BN", "space_group": "P6_3/mmc", "property": "point defect", "of": {"defect": "Sc on B's site"}, "method": {"name": "DD-RSH-CAM supercell at one k-point, with the atoms relaxed from where r²SCAN+rVV10 left them after a search in PBEsol, and corrected for its size", "program": "VASP 6.6.1, with our DFT code for the band gap and the permittivities, and pydefect 0.10.1 for the correction", "known_error": "This sort of defect wasn't checked systematically, but donors' levels deeper than 0.1 eV were 0.4 eV from measured ones on average, and anion vacancies' 0.2 eV; those tests had no relaxation in the hybrid. This method failed a later check on 3d metals on a host atom's site, though it would have passed without the cases in Ge. It missed 4 of 13 measured levels, and we allowed at most a fifth. With each missed one put at a band edge, it was off by 27% of the gap on average, and a guess of mid-gap by 28%. That leaves out 32 more, which it hadn't settled or hadn't been run for. Of the 8 in hosts other than Ge it missed 1, and was off by 19%, against that guess's 23%."}, "notes": ["Charges from +2 to −2 were calculated, in a supercell of 96 atoms whose images lie 9.9 Å apart. There, at one mean-value k-point, away from Γ, VASP relaxed 14 defect structures with PBEsol, and then, with r²SCAN+rVV10, the best at each charge that the defect held. A relaxation stops, often at its first step in the second functional, once it is predicted to gain under 4 meV more in the first or 8 meV in the second, and that gain is counted. One that runs out of steps may have up to 50 meV left. The size correction (after Kumagai and Oba) uses a static permittivity of 3.2 to 6.3 by axis.", "Each charge's spin was chosen at a k-point that splits degenerate levels, and in PBEsol unless another came close there, so a higher one may be the true one. An electron that might trap itself beside it wasn't sought. Only the nearest neighbours are listed, so longer bonds may be left out.", "The remaining notes are on the crystal's structure and ground state.", "The gap in r²SCAN+rVV10 is typically 20 to 30% too narrow, by our tests."], "caution": "Some of these results are doubtful; see the notes after them.", "values": {"stable_charges": null, "transition_levels": null}, "structure": {"cell": {"a": 2.501, "c": 6.526}, "sites": [["B", "2c", "1/3", "2/3", 0.25], ["N", "2d", "1/3", "2/3", 0.75]], "relaxed_in": "r²SCAN+rVV10", "starting_structure": "a measured one from the Crystallography Open Database"}, "ground_state": {"method": "r²SCAN+rVV10", "program": "our DFT code", "energy_above_hull_meV_per_atom": 0, "magnetic_order": "none"}, "notes_on_the_results": {"notes": ["The defect's levels aren't settled, since at a charge of −2 the whole cell rearranged. Started from the same rearrangement, the perfect supercell gains nothing that matters in PBEsol, so the rearrangement is the defect's own, and reaches too far for this cell. The study goes on without counting those runs of the defect, so none of the numbers below is settled. That leaves no calculated state at a charge of −2, though one there may be stable. It may lie far lower, so any formation energy below may be far too high, and any charge beyond those that were calculated is a guess.", "VASP then relaxed the perfect cell and six of the defect's structures in DD-RSH-CAM, on the same lattice but without dispersion forces. The perfect cell's atoms hardly moved. The valence-band top is the perfect cell's highest level, moved by r²SCAN's step from its k-point to the true top, and the gap of 6.7 eV is DD-RSH-CAM's by our DFT code. DD-RSH-CAM's share of exact exchange falls from 100% at short range to 26% at long range, which is the inverse of the crystal's electronic permittivity, and is half way between at 0.3 Å.", "As the Fermi level rises through the gap, the defect's charge goes from +2 to +1, then 0, then −1. (+2/+1) lies 0.06 eV above the valence-band top and 6.68 eV below the conduction-band bottom. (+1/0) lies 0.99 eV above the valence-band top and 5.75 eV below the conduction-band bottom. (0/−1) lies 5.77 eV above the valence-band top and 0.97 eV below the conduction-band bottom.", "Counting from the valence-band top, the study from r²SCAN+rVV10's energies, in HSE06's gap of 5.5 eV, has (+1/0) at 0.80 eV; (0/−1) at 5.00 eV. That puts (+1/0) 4.72 eV and (0/−1) 0.52 eV below HSE06's conduction-band bottom. That study's energy at a charge of +1 isn't plain r²SCAN's, whose self-interaction tends to spread a carrier. The trapped hole's energy is taken from its orbital, as calculated in the same structure without that carrier.", "At a charge of 0, it has 4 N at 1.93 to 2.36 Å, where B had 3 N at 1.44 Å, and lies 1.0 Å off the site. At a charge of −1, with one unpaired electron and 74% of the atoms' spin on one B and one Sc, it has 4 N at 1.97 to 2.36 Å, where B had 3 N at 1.44 Å, and lies 1.1 Å off the site. At a charge of +1, with one unpaired electron and 68% of the atoms' spin on one N, it has 4 N at 1.94 to 2.29 Å, where B had 3 N at 1.44 Å, and lies 1.2 Å off the site. At a charge of +2, with two unpaired electrons and 71% of the atoms' spin on three N, it has 4 N at 1.98 to 2.24 Å, where B had 3 N at 1.44 Å, and lies 1.4 Å off the site.", "The defect's own relaxation in DD-RSH-CAM gained 0.10 eV at +2, 0.08 eV at +1, 0.05 eV at 0 and 0.04 eV at −1. With self-interaction taken out, the study in r²SCAN traps a hole 0.80 eV from the valence-band top, at a charge of +1. Methods can differ by half an eV or more on such a carrier, even on one structure.", "At a charge of +1 the defect can capture an electron from the conduction-band bottom, which frees 5.75 eV. Its luminescence isn't settled, since its levels aren't, so these numbers are only for information. The atoms then move, by 1.6 amu^½ Å in mass-weighted distance, and give 0.78 eV to phonons, so the emission peaks at 4.97 eV. Of that relaxation, 0.13 eV is the correction for the cell's size, mostly for the ions' polarisation beyond it. The motion and its forces are only those within the cell. By the forces that set off that motion, the phonons' mean energy is 120 meV, and so the Huang–Rhys factor is 6.5. That makes the band 0.72 eV wide at half its height in the cold, and 0.73 eV at 300 K. The two states' parabolas cross 7.9 eV up, which is the classical barrier to capture without light. Any error in DD-RSH-CAM's gap passes into these energies.", "At a charge of −2 at least one starting structure didn't settle, or rearranged the whole cell, and is left out. Where Sc has a partly filled d or f shell, its levels are less sure, since its starting structures and spins come from semilocal functionals, and a hybrid too can misplace such a shell. That near the valence-band top, and at so high a charge, (+2/+1) may not lie in the gap at all, given the error of the correction for the cell's size.", "These further numbers aren't settled. A state at a charge of −2 isn't counted, since the whole cell rearranged before the hybrid's own relaxation. If it is counted, then by DD-RSH-CAM's own states, at +2, +1, 0, −1 and −2, (0/−2) lies 1.57 eV below the conduction-band bottom.", "No functional gave this defect settled charges or levels, so there are none to compare.", "Across a series of dopants on B's site in this crystal, r²SCAN+rVV10, HSE06 and DD-RSH-CAM mostly agree on the trend of the levels that all three give as values. Among 12 dopants, 66 pairs of those levels have the same charges and lie at least 5% of the gap apart in some functional, and all three put 54 of these pairs in the same order. That leaves out any level that one of them doesn't settle, on which they may agree less. On whether a dopant can turn positive, negative, both or neither anywhere in the gap, they agree for 9 of the 9 whose stable charges all three give."]}, "run_times": {"this_property": ["Our DFT code, r²SCAN DFPT permittivity and Born charges with their ground state (4 atoms, 324 k-points, further k-points of its own for the field's response): 16 s on 4 vCPUs (Intel Xeon).", "Our DFT code, RPA@r²SCAN dielectric matrix at one q-point with its ground state (4 atoms, 18 k-points, 317 empty bands, 150 eV screening cutoff): 2 s on 4 vCPUs (AMD EPYC).", "Our DFT code, DD-RSH-CAM single point (4 atoms, 192 k-points): 3 s on 16 vCPUs (AMD EPYC).", "Our DFT code, DD-RSH-CAM's screened stand-in single point with band energies (4 atoms, 192 k-points, bands at 6 k-points): 11 s on 16 vCPUs (AMD EPYC).", "Our DFT code, r²SCAN single point, 2 runs (4 atoms): 3 s (324 k-points) and 7 s (1,350 k-points) on 4 vCPUs.", "Our DFT code, r²SCAN single point with band energies, 4 runs (4 atoms): from 2 s (720 k-points, bands at 4 k-points) to 4 s (324 k-points, bands at 140 k-points) on 4 vCPUs, summing to 12 s.", "Our DFT code, HSE06 single point with band energies (4 atoms, 192 k-points, bands at 6 k-points): 12 s on 16 vCPUs (AMD EPYC).", "Our DFT code, r²SCAN DFPT Γ-point phonons, permittivity and Born charges with their ground state (4 atoms, 324 k-points, further k-points of its own for the field's response): 8 s on 4 vCPUs (Intel Xeon 6975P-C).", "pydefect, finite-size charge corrections, 26 runs: 2 to 8 s each on 4 vCPUs, summing to 87 s.", "Its runs, timed or not, include those on the perfect crystal, and the semilocal search for the defect's structures."]}}